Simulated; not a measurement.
{"formula": "In7AlP8", "space_group": "F-43m", "property": "point defect", "of": {"defect": "interstitial H"}, "method": {"name": "DD-RSH-CAM supercell at one k-point, with the atoms held where r²SCAN+rVV10 left them after a search in PBEsol, and corrected for its size", "program": "VASP 6.6.1, with our DFT code for the band gap and the permittivities, and pydefect 0.10.1 for the correction", "known_error": "Hydrogen's levels were 0.13 eV from measured ones on average in eight semiconductors."}, "notes": ["Charges from +1 to −1 were calculated, in a supercell of 64 atoms whose images lie 11.7 Å apart. There, at one mean-value k-point, away from Γ, VASP relaxed 13 defect structures with PBEsol, and then, with r²SCAN+rVV10, the best at each charge that the defect held. A relaxation stops, often at its first step in the second functional, once it is predicted to gain under 4 meV more in the first or 8 meV in the second, and that gain is counted. One that runs out of steps may have up to 50 meV left. The size correction (after Kumagai and Oba) uses a static permittivity of 12.0.", "VASP then ran DD-RSH-CAM on four of the defect's structures and on the perfect cell, with the atoms held. Those are the states that were stable in r²SCAN or might become so, and the hybrid hasn't tested any other charge. The valence-band top is the perfect cell's highest level, moved by r²SCAN's step from its k-point to the true top, and the gap of 1.7 eV is DD-RSH-CAM's by our DFT code. DD-RSH-CAM's share of exact exchange falls from 100% at short range to 11% at long range, which is the inverse of the crystal's electronic permittivity, and is half way between at 0.4 Å.", "Only its likeliest places were calculated, so a lower one may have been missed. Only the nearest neighbours are listed, so longer bonds may be left out.", "The remaining notes are on the crystal's structure and ground state.", "The gap in r²SCAN+rVV10 is typically 20 to 30% too narrow, by our tests."], "values": {"host_band_gap_eV": 1.75, "stable_charges": [1, -1], "transition_levels": [{"charges": "+1/-1", "above_valence_band_eV": 1.27, "below_conduction_band_eV": 0.47}]}, "structure": {"cell": {"a": 11.663}, "sites": [["In", "4a", 0, 0, 0], ["In", "24g", 0.0006, 0.25, 0.25], ["Al", "4b", 0.5, 0.5, 0.5], ["P", "16e", 0.3806, 0.3806, 0.3806], ["P", "16e", 0.875, 0.875, 0.875]], "relaxed_in": "r²SCAN+rVV10", "starting_structure": "an ordered model of a disordered alloy, made by putting other elements into a structure from the Materials Project or the Crystallography Open Database and relaxing it with the learned potential PET-OMat"}, "ground_state": {"method": "r²SCAN+rVV10", "program": "our DFT code", "energy_above_hull_meV_per_atom": 9, "magnetic_order": "none"}, "notes_on_the_results": {"notes": ["As the Fermi level rises through the gap, the defect's charge goes from +1 to −1. (+1/−1) lies 1.27 eV above the valence-band top and 0.47 eV below the conduction-band bottom. It takes more than one electron at once (negative U), and there the charge 0 lies 0.46 eV higher by a hydrogen-like estimate.", "Counting from the valence-band top, the study from r²SCAN+rVV10's energies, in HSE06's gap of 1.7 eV, has (+1/−1) at 1.14 eV. That puts (+1/−1) 0.56 eV below HSE06's conduction-band bottom.", "At a charge of +1, it has 1 P at 1.44 Å. At a charge of −1, it has 1 Al at 1.68 Å."]}, "run_times": {"this_property": ["Our DFT code, r²SCAN DFPT permittivity and Born charges with their ground state (16 atoms, 4×4×4 k-mesh, 4×4×4 k-mesh for the density and further k-points of its own for the field's response): 43 s on 16 vCPUs (AMD EPYC).", "Our DFT code, RPA@r²SCAN dielectric matrix at one q-point with its ground state (16 atoms, 1 k-point, 1,654 empty bands, 150 eV screening cutoff): 37 s on 16 vCPUs (AMD EPYC).", "Our DFT code, DD-RSH-CAM single point (16 atoms, 4×4×4 k-mesh): 54 s on 16 vCPUs (AMD EPYC).", "Our DFT code, r²SCAN single point, 2 runs (16 atoms): 6 s (3×3×3 k-mesh) and 10 s (5×5×5 k-mesh) on 4 vCPUs (AMD EPYC).", "Our DFT code, r²SCAN single point with band energies, 3 runs (16 atoms): from 11 s (3×3×3 k-mesh, bands at 2 k-points) to 17 s (4×4×4 k-mesh, bands at 4 k-points) on 4 vCPUs (AMD EPYC), summing to 42 s.", "Our DFT code, HSE06 single point (16 atoms, 4×4×4 k-mesh): 47 s on 16 vCPUs (AMD EPYC).", "Our DFT code, r²SCAN DFPT Γ-point phonons, permittivity and Born charges with their ground state (16 atoms, 4×4×4 k-mesh, 4×4×4 k-mesh for the density and further k-points of its own for the field's response): 74 s on 16 vCPUs (AMD EPYC).", "pydefect, finite-size charge corrections, 19 runs: 2 to 3 s each on 4 vCPUs, summing to 39 s.", "Its runs, timed or not, include those on the perfect crystal, and the semilocal search for the defect's structures."]}}